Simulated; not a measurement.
{"fragment": "SiFI2", "formula": "SiFI2", "face": "CoSi₂(111)", "about": "Part of a network of reactions for the thermal atomic layer deposition of CoSi2 on itself. The slab was cut from the crystal at rev-vdW-DF2's lattice (a = 5.349 Å), and is 10.7 Å thick, with its lowest 50% of atoms held and Si outermost. In rev-vdW-DF2 it had the lowest surface energy of 18 endings of 9 low-index faces that aren't polar, each in its smallest cell, at chemical potentials midway between those of the film's equilibria with its two neighbouring solids. In rev-vdW-DF2's tests of this slab with Cl, CO and an adatom, a finer k-mesh than the energies' moved an energy of adsorption by up to 0.02 eV (1.6%), a wider cell (where the site was the same) by 0.01 eV (1.2%), and more held layers by 0.09 eV (7.5%), where the percentages are of those energies' mean size.", "method": "Plane-wave PAW DFT. rev-vdW-DF2 made the structures and vibrations, from starts that learned potentials proposed, and r²SCAN+rVV10, optB88-vdW and RPBE are single points on those structures. optB88-vdW is close kin to rev-vdW-DF2, so their agreement shows little, and RPBE has no dispersion, so it binds large fragments too weakly. A star marks what is adsorbed. Each fragment is alone in its cell on a clean face, where a film that grows is crowded and rough. Energies are electronic, with no zero-point energy unless they say so. The slab is Co36Si72, with its lowest 54 atoms held, in a cell of 1.12 nm² by 27.5 Å, with a dipole correction. Its k-mesh is 2×2 shifted for structures and 3×3 shifted for energies, which are extrapolated from a Gaussian smearing of 0.2 eV. Each energy had a search for lower electronic states. rev-vdW-DF2's also tested for a magnet, and the other methods have spin only where it found one. Free molecules and solids were relaxed in rev-vdW-DF2 too, in cells and meshes of their own, and each method has one cutoff for them and the slab. Atoms count as bonded within 1.22 times the sum of their covalent radii plus 0.1 Å, and hollows of different stacking aren't told apart. Wavenumbers are with the slab held still, so by the reduced mass the stretch of a bond to one of its atoms is too low, by up to about half where that atom is much the lighter.", "search": "The learned potential PET-MAD relaxed 112 starts, which were made by docking it at random sites. It then tried 64 changes to the lowest. Another learned potential relaxed 144 more starts. DFT relaxed 5 of the proposed structures.", "known_errors": ["Against 9 binding energies of H, O and small molecules on Ru, Rh and Ir, derived from measurements, the mean absolute error was 0.33 eV (29% of the mean size) in rev-vdW-DF2, 0.49 (43%) in r²SCAN+rVV10, 0.33 (29%) in optB88-vdW and 0.29 (25%) in RPBE. In rev-vdW-DF2, all of them were too strong. RPBE's error is mostly that of NH₃ and two alkanes, which it binds too weakly or not at all. In rev-vdW-DF2, 7 differences between them of over 0.2 eV (0.61 on average) were 25% off, and 100% had the right sign. So rev-vdW-DF2 missed our pass mark (0.2 eV and 25%, with differences under 50% off and 85% right in sign). Trends between faces are barely tested. No measured case had a halogen, a precursor or a large ligand, or was on Mo or a compound.", "A random 75 early fragments were searched again, about three times as hard and from another seed. In rev-vdW-DF2 that found a state over 0.1 eV lower (3% of a mean formation energy) in 6 of them, by at most 0.8 eV. The larger ones among them had had about 50 to 65 starts on PET-MAD, where later ones have 112."], "first_starts_that_became_something_else_on_PET-MAD": {"SiFI* + I*": 14, "SiF* + 2 I*": 2, "F* + 2 I* + Si*": 1}, "formation_energy_eV": {"reaction": "HF(g) + SiH4(g) + 2 HI(g) → SiFI2* + 3.5 H2(g)", "rev-vdW-DF2": -3.81, "r²SCAN+rVV10": -4.07, "optB88-vdW": -3.86, "RPBE": -2.62, "range": "1.45 eV, 40% of their mean size (0.26 eV without RPBE)", "signs": "agree"}, "in_rev-vdW-DF2": {"bonded": "Si to 1 Co and 2 Si; I to 1 Si", "bonds_to_the_slab_Å": {"Si2–Co(s)": [2.23], "Si2–Si(s)": [2.85, 2.88], "I3–Si(s)": [3.06]}, "own_bonds_Å": {"F1–Si2": 1.63, "Si2–I3": 2.58, "Si2–I4": 2.52}, "bader_charge_e": -0.1, "bader_charges_e": {"F1": -0.87, "Si2": 1.56, "I3": -0.37, "I4": -0.42}, "work_function_eV": {"clean": 5.15, "with_it": 5.25}, "d_band_centre_of_the_bonded_atoms_when_clean_eV": -1.26, "largest_move_of_a_slab_atom_Å": 0.26, "wavenumbers_cm-1": "8 20 30 57 61 92 170 174 202 301 362 784", "poses_and_their_eV_above_it_on_the_structures_mesh": [["Si to 1 Co and 2 Si", 0.0], ["Si to 1 Co and 2 Si; I to 1 Si", 0.0], ["Si to 1 Si", 0.4]], "structure_Å": "F1 0.00 0.00 2.55; Si2 -0.87 -1.16 1.81; I3 0.36 -3.15 2.89; I4 -3.01 -1.11 3.14; Co(s) -0.97 -1.21 -0.42; Si(s) -0.99 1.06 -0.03; Si(s) 0.98 -2.35 0.00"}, "run_times": ["a search for a fragment's poses with the learned potential PET-MAD (112 atoms): 721 s on 16 vCPUs (AMD EPYC).", "relaxations with a learned potential, and not DFT (112 atoms): 20 s on one shared H100.", "rev-vdW-DF2 relaxation of a slab, 6 runs (108 to 112 atoms): 32 to 304 s each on 16 vCPUs (AMD EPYC, Intel Xeon).", "rev-vdW-DF2 single point on a slab, with a search for lower electronic states, 4 runs (108 to 112 atoms): 19 to 567 s each on 16 vCPUs (AMD EPYC, Intel Xeon).", "r²SCAN+rVV10 single point on a slab, with a search for lower electronic states, 2 runs (108 to 112 atoms): 115 to 160 s each on 16 vCPUs (AMD EPYC).", "optB88-vdW single point on a slab, with a search for lower electronic states, 2 runs (108 to 112 atoms): 45 to 51 s each on 16 vCPUs (AMD EPYC).", "RPBE single point on a slab, with a search for lower electronic states, 2 runs (108 to 112 atoms): 34 to 89 s each on 16 vCPUs (AMD EPYC).", "rev-vdW-DF2 force constants of an adsorbate by finite differences in the DFT code (112 atoms): 429 s on 16 vCPUs (AMD EPYC)."]}